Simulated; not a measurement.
{"formula": "Ti3MnGa2C2", "space_group": "P3m1", "property": "relaxed structure and formation energy", "method": {"name": "r²SCAN", "program": "dft", "known_error": "On magnetic metals in our tests, it missed measured formation enthalpies by 0.08 eV per atom and volumes by 2% on average. Its competing phases and elements may have used any of our builds. Put on one zero, their energies agreed within 0.13 meV per atom in nine of ten, but about one magnetic run in fifty ended in another state."}, "notes": ["A learned potential took the relaxation's first steps, and DFT finished it. No distortion of lower symmetry was looked for, except any that an order of spins or orbitals brings, so the crystal may be unstable against one.", "The hull is built from a list of measured and predicted phases of these elements, in the same method. Most of those were relaxed by a learned potential and then loosely by DFT, which in a few left the potential's cell as it was.", "In our tests the cohesive energies of 22 transition metals missed by 0.4 eV per atom on average, and a compound carries its elements' errors in proportion.", "The states at the Fermi level are averaged over about 0.1 eV.", "A label such as Ti1 counts that element's sites, in the structure's order.", "Our list of phases has no other structure of this formula, so none was compared.", "r²SCAN can give a metal moments that are too large, or that the real one lacks, and can choose the wrong order."], "caution": "Some of these results are doubtful; see the notes after them.", "values": {"formation_energy_eV_per_atom": -0.652, "energy_above_hull_meV_per_atom": 101, "cohesive_energy_eV_per_atom": 5.43, "band_gap_eV": 0.0, "states_at_fermi_level_per_eV_per_atom": 0.56, "unenhanced_sommerfeld_coefficient_mJ_per_K2_per_mol_of_atoms": 1.33, "density_g_per_cm3": 5.77, "volume_Å3_per_atom": 13.01, "magnetic_order": "antiferromagnetic", "kind_of_order_is_decided_in_this_method": false, "net_moment_μB_per_formula_unit": 0.0, "dimensions_of_bonding": 3, "is_polar": true, "nearest_neighbours_Å": {"Mn–C": 2.0, "Ti–C": 2.1, "Mn–Ga": 2.7, "Ti–Ga": 2.79}, "neighbours": {"Ti1": "3 C at 2.12 Å, 3 Mn at 2.77 Å, 3 Ga at 2.79 Å and 6 Ti at 3.04 Å", "Ti2 and Ti3": "3 C at 2.10 Å, 3 Ga at 2.79 to 2.80 Å and 9 Ti at 2.90 to 3.04 Å", "Mn": "3 C at 2.00 Å, 3 Ga at 2.70 Å, 3 Ti at 2.77 Å and 6 Mn at 3.04 Å", "Ga1": "3 Mn at 2.70 Å, 3 Ti at 2.79 Å and 6 Ga at 3.04 Å", "Ga2": "6 Ti (3 at 2.79 and 3 at 2.80 Å) and 6 Ga at 3.04 Å [anticuboctahedron]", "C1": "6 Ti at 2.10 Å [CTi₆ octahedron]", "C2": "3 Mn at 2.00 Å and 3 Ti at 2.12 Å [CMn₃Ti₃ octahedron, angles 85 to 99°]"}, "lowest_mixture_of_other_formulas": [{"formula": "Ti3GaC2", "space_group": "P6_3/mmc", "share_of_atoms": 0.75, "formation_energy_eV_per_atom": -0.925, "structure_is_by_analogy": true}, {"formula": "MnGa", "space_group": "P4/mmm", "share_of_atoms": 0.25, "formation_energy_eV_per_atom": -0.236, "structure_is_from": "the Materials Project"}], "energy_above_that_mixture_meV_per_atom": 101}, "structure": {"cell": {"a": 3.037, "c": 13.037}, "sites": [["Ti", "1a", 0, 0, 0], ["Ti", "1a", 0, 0, 0.3346], ["Ti", "1b", "1/3", "2/3", 0.5114], ["Mn", "1b", "1/3", "2/3", 0.8352], ["Ga", "1a", 0, 0, 0.6781], ["Ga", "1b", "1/3", "2/3", 0.1668], ["C", "1c", "2/3", "1/3", 0.4229], ["C", "1c", "2/3", "1/3", 0.9091]], "relaxed_in": "r²SCAN", "before_relaxation": {"source": "a calculated one from the Open Quantum Materials Database", "space_group": "P3m1", "cell": {"a": 3.042, "c": 13.024}, "sites": [["Ti", "1a", 0, 0, 0], ["Ti", "1a", 0, 0, 0.3362], ["Ti", "1b", "1/3", "2/3", 0.5135], ["Mn", "1b", "1/3", "2/3", 0.8422], ["Ga", "1a", 0, 0, 0.684], ["Ga", "1b", "1/3", "2/3", 0.1677], ["C", "1c", "2/3", "1/3", 0.4242], ["C", "1c", "2/3", "1/3", 0.9086]]}}, "notes_on_the_results": {"notes": ["Through its 3 C, Ti1 shares edges with 3 Mn, and corners with 6 Ti (Ti–C–Ti 92°) and 3 Mn. Through their 3 C, Ti2 and Ti3 each share edges with 3 Ti, and corners with 9 Ti (Ti–C–Ti 93 to 180°). Through its 3 C, Mn shares edges with 3 Ti, and corners with 3 Ti and 6 Mn (Mn–C–Mn 99°). That count leaves out Ga.", "The formation energy is relative to ω-Ti (lower in r²SCAN than its usual form), antiferromagnetic δ-Mn (lower in r²SCAN than its usual form), α-Ga and graphite.", "The magnetic order is undecided, since the lowest states are too close to rank with confidence."]}, "run_times": {"relaxation_and_ground_state": ["The learned potential PET-OMat, first guess at the structure, which DFT may not use (8 atoms): 12 s on 4 vCPUs (AMD EPYC).", "r²SCAN single point, 8 runs (8 atoms): from 10 s (441 k-points, spin-polarised, light settings) to 23 s (676 k-points, spin-polarised, light settings) on 4 vCPUs (AMD EPYC), summing to 2.2 min.", "r²SCAN single point, 12 runs (spin-polarised): from 10 s (16 atoms, 225 k-points, light settings) to 66 s (32 atoms, 144 k-points, light settings) on 16 vCPUs, summing to 5.5 min.", "r²SCAN relaxation, 2 runs (spin-polarised, 6 steps): 14 s (8 atoms, 432 k-points) and 39 s (16 atoms, 192 k-points) on 16 vCPUs (AMD EPYC).", "r²SCAN single point with band energies (16 atoms, 512 k-points, bands at 122 k-points, spin-polarised): 31 s on 16 vCPUs (AMD EPYC).", "Together these used 2.0 vCPU-hours."]}}